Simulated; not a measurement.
{"formula": "CaRh3ZnGa", "space_group": "P-6m2", "property": "electric field gradients and quadrupole couplings", "method": {"name": "r²SCAN", "program": "dft", "known_error": "In our tests on 74 crystals, 83 quadrupole couplings of various elements lay typically 10% from the measured ones, and within 25% four times in five, though small ones can be far off."}, "notes": ["The gradients are for atoms at rest. Vzz is the tensor's principal value of largest size. A coupling is the size of eQVzz/h, for the isotope's tabulated quadrupole moment Q (Stone, IAEA, INDC(NDS)-0833, 2021)."], "caution": "Some of these results are doubtful; see the notes after them.", "structure": {"cell": {"a": 5.502, "c": 3.876}, "sites": [["Ca", "1a", 0, 0, 0], ["Rh", "3k", 0.4998, 0.5002, 0.5], ["Zn", "1c", "1/3", "2/3", 0], ["Ga", "1e", "2/3", "1/3", 0]], "relaxed_in": "r²SCAN", "starting_structure": "a calculated one from the Open Quantum Materials Database"}, "values": {"sites": {"Ca": {"Vzz_1e21_V_per_m2": 0.28, "asymmetry": 0.0, "isotope": "43Ca", "quadrupole_coupling_size_MHz": 0.276, "highest_NQR_line_MHz": 0.059}, "Rh": {"Vzz_1e21_V_per_m2": -5.96, "asymmetry": 0.44}, "Zn": {"Vzz_1e21_V_per_m2": -7.56, "asymmetry": 0.0, "isotope": "67Zn", "quadrupole_coupling_size_MHz": 22.3, "highest_NQR_line_MHz": 6.69}, "Ga": {"Vzz_1e21_V_per_m2": -9.85, "asymmetry": 0.0, "Vzz_axis": "along c", "isotope": "69Ga", "quadrupole_coupling_size_MHz": 40.7, "highest_NQR_line_MHz": 20.4}}}, "ground_state": {"method": "r²SCAN", "program": "dft", "energy_above_hull_meV_per_atom": 77, "magnetic_order": "none"}, "notes_on_the_results": {"notes": ["By Löwdin's projections, Ga's p orbital along the axis of Vzz holds 0.83 electrons, and the two across it 0.75 each on average. These counts move charge from anions to cations, so they compare only between sites with like neighbours, and to about 0.03 electron. In our tests an imbalance of under 0.2 electron followed the gradient poorly.", "At Ca, Rh and Zn, a coarser mesh of k-points may change the gradient by up to a quarter, or by 0.04 × 10²¹ V/m² where it is small."]}, "run_times": {"this_property": ["r²SCAN single point with electric field gradients, 2 runs (6 atoms): 31 s (2,304 k-points) and 51 s (4,725 k-points) on 4 vCPUs (AMD EPYC).", "r²SCAN single point (6 atoms, 1,053 k-points): 23 s on 4 vCPUs (AMD EPYC).", "Together these used 7.0 vCPU-minutes."]}}